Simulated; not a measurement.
{"formula": "CsRbNa2Cl4", "space_group": "P2/m", "property": "relaxed structure and formation energy", "method": {"name": "r²SCAN+rVV10", "program": "dft"}, "notes": ["A learned potential took the relaxation's first steps, and DFT finished it. No distortion of lower symmetry was looked for, except any that an order of spins or orbitals brings, so the crystal may be unstable against one.", "The hull is built from a list of measured and predicted phases of these elements, in the same method. Most of those were relaxed by a learned potential and then loosely by DFT, which in a few left the potential's cell as it was.", "A label such as Na1 counts that element's sites, in the structure's order.", "The formation energy is relative to bcc Cs, bcc Rb, bcc Na and Cl₂ molecules.", "Our list of phases has no other structure of this formula, so none was compared.", "The gap of a halide in r²SCAN+rVV10 is typically 25 to 35% too narrow, by our tests."], "values": {"formation_energy_eV_per_atom": -2.168, "energy_above_hull_meV_per_atom": 62, "cohesive_energy_eV_per_atom": 3.31, "band_gap_eV": 5.3, "gap_is_direct": true, "least_direct_gap_eV": 5.3, "density_g_per_cm3": 2.91, "volume_Å3_per_atom": 28.99, "magnetic_order": "none", "dimensions_of_bonding": 3, "is_polar": false, "nearest_neighbours_Å": {"Na–Cl": 2.84, "Rb–Cl": 3.26, "Cs–Cl": 3.32}, "neighbours": {"Cs": "6 Cl (2 at 3.32 and 4 at 3.33 Å) [CsCl₆ octahedron, angles 79 to 101°]", "Rb": "6 Cl (4 at 3.26 and 2 at 3.28 Å) [RbCl₆ octahedron, angles 79 to 101°]", "Na1": "6 Cl at 2.91 Å [NaCl₆ octahedron, angles 83 to 97°]", "Na2": "6 Cl at 2.84 Å [NaCl₆ octahedron, angles 83 to 97°]", "Cl1": "3 Na (1 at 2.84 and 2 at 2.91 Å), 2 Rb at 3.26 Å and 1 Cs at 3.32 Å", "Cl2": "3 Na (2 at 2.84 and 1 at 2.91 Å), 1 Rb at 3.28 Å and 2 Cs at 3.33 Å"}, "lowest_mixture_of_other_formulas": [{"formula": "NaCl", "space_group": "Fm-3m", "share_of_atoms": 0.5, "formation_energy_eV_per_atom": -2.147, "structure_is_from": "the Materials Project"}, {"formula": "CsCl", "space_group": "Pm-3m", "share_of_atoms": 0.25, "formation_energy_eV_per_atom": -2.341, "structure_is_from": "the Materials Project"}, {"formula": "RbCl", "space_group": "Pm-3m", "share_of_atoms": 0.25, "formation_energy_eV_per_atom": -2.282, "structure_is_from": "the Materials Project"}], "energy_above_that_mixture_meV_per_atom": 62}, "structure": {"cell": {"a": 7.382, "b": 4.251, "c": 7.786, "beta": 108.37}, "sites": [["Cs", "1a", 0, 0, 0], ["Rb", "1e", 0.5, 0.5, 0], ["Na", "1f", 0, 0.5, 0.5], ["Na", "1g", 0.5, 0, 0.5], ["Cl", "2m", 0.2426, 0, 0.7056], ["Cl", "2n", 0.2741, 0.5, 0.3012]], "relaxed_in": "r²SCAN+rVV10", "before_relaxation": {"source": "a calculated one from the Alexandria database", "space_group": "P2/m", "cell": {"a": 7.637, "b": 4.401, "c": 7.829, "beta": 109.04}, "sites": [["Cs", "1a", 0, 0, 0], ["Rb", "1e", 0.5, 0.5, 0], ["Na", "1f", 0, 0.5, 0.5], ["Na", "1g", 0.5, 0, 0.5], ["Cl", "2m", 0.2423, 0, 0.709], ["Cl", "2n", 0.273, 0.5, 0.2985]]}}, "notes_on_the_results": {"notes": ["Through its 6 Cl, each Na shares edges with 6 Na. That count leaves out Cs and Rb.", "The RbCl in the mixture lies 5 meV per atom below its usual form, which is in space group Fm-3m (COD 9009736).", "No moments survive from a start with parallel spins.", "The band gap is direct, at Γ."], "on_the_method": {"known_error": "On compounds with a large volume per atom in our tests, it missed measured formation enthalpies by 0.06 eV per atom and volumes by 1.7% on average. Its competing phases and elements may have used any of our builds. Put on one zero, their energies agreed within 0.13 meV per atom in nine of ten, but about one magnetic run in fifty ended in another state."}}, "run_times": {"relaxation_and_ground_state": ["The learned potential PET-MAD, first guess at the structure, which DFT may not use (8 atoms): 13 s on 4 vCPUs (Intel Xeon).", "r²SCAN+rVV10 single point, 2 runs (8 atoms): 8 s (48 k-points, spin-polarised) and 18 s (168 k-points) on 4 vCPUs (Intel Xeon).", "r²SCAN+rVV10 relaxation (8 atoms, 48 k-points, 4 steps): 6 s on 16 vCPUs (Intel Xeon).", "r²SCAN+rVV10 single point with band energies (8 atoms, 48 k-points, bands at 108 k-points): 7 s on 16 vCPUs (Intel Xeon).", "r²SCAN+rVV10 single point with band energies (8 atoms, 48 k-points, bands at 20 k-points): 13 s on 4 vCPUs (Intel Xeon).", "Together these used 6.9 vCPU-minutes."]}}